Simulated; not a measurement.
{"formula": "Fr2GaF5", "space_group": "P4/mmm", "property": "band gap", "method": {"name": "HSE06, without phonons or spin–orbit coupling, but for the values that name the coupling", "program": "dft"}, "notes": ["The change that spin–orbit coupling makes to the gap is from HSE06 made self-consistent with it.", "The remaining notes are on the crystal's structure and ground state.", "Nearly all the compounds of Fr from which the hull is built are copies of like elements' compounds, so a missing competing phase is likelier than usual."], "structure": {"cell": {"a": 6.734, "c": 4.03}, "sites": [["Fr", "2e", 0, 0.5, 0.5], ["Ga", "1a", 0, 0, 0], ["F", "1b", 0, 0, 0.5], ["F", "4j", 0.1963, 0.1963, 0]], "relaxed_in": "r²SCAN", "starting_structure": "a guess, made by putting other elements into another crystal's structure, with its cell estimated from like compounds, by learned potentials and a fit to DFT's volumes"}, "values": {"band_gap_eV": 7.22, "gap_type": "indirect", "valence_top_at": "M", "conduction_bottom_at": "Γ", "least_direct_gap_eV": 7.37, "least_direct_gap_at": "Γ", "band_gap_with_spin_orbit_eV": 6.87, "gap_type_with_spin_orbit": "direct, or nearly so", "least_direct_gap_with_spin_orbit_eV": 6.87}, "ground_state": {"method": "r²SCAN", "program": "dft", "energy_above_hull_meV_per_atom": 0, "band_gap_eV": 6.08, "band_gap_with_spin_orbit_eV": 5.97, "magnetic_order": "none"}, "notes_on_the_results": {"on_the_method": {"known_error": "In our tests on 19 halides to which it gave over 6 eV, HSE06 was 2 eV narrower than the measured gap on average."}}, "run_times": {"this_property": ["HSE06 single point with band energies, 2 runs (8 atoms): 5 s (36 k-points, bands at 1 k-point) and 9 s (45 k-points, bands at 6 k-points) on 16 vCPUs (AMD EPYC).", "HSE06+SOC single point with band energies (8 atoms, 36 k-points, bands at 1 k-point): 3.2 min on 32 vCPUs (Intel Xeon).", "Together these used 1.8 vCPU-hours."]}}